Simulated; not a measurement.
{"formula": "V3Mo2Pd", "space_group": "P4/mmm", "property": "plasma frequency and Fermi velocity", "method": {"name": "r²SCAN", "program": "The DFT code and BoltzTraP2 26.3.1", "known_error": "In our tests on 28 metals, its plasma frequencies missed the measured ones by 13% in the median and were mostly too high, most of all in the magnets Fe and FeSn, at 1.7 and 2.6 times the measured."}, "notes": ["BoltzTraP2 interpolated the bands from 1936 irreducible k-points. The sums over the Fermi surface are at 300 K, without spin–orbit coupling. The plasma frequency is Drude's, unscreened. All electrons are taken to have one mean free path λ, which isn't calculated. Correlations that make electrons heavier are left out.", "These are the figures of the magnetic order that is given, and can change much with that order.", "The remaining notes are on the crystal's structure and ground state.", "r²SCAN can give a metal moments that are too large, or that the real one lacks, and can choose the wrong order."], "values": {"plasma_frequency_eV": 3.41, "rms_fermi_velocity_1e5_m_per_s": 3.03, "resistivity_times_mean_free_path_1e-16_ohm_m2": 14.8, "lowest_plasma_frequency_eV": 2.42, "highest_plasma_frequency_eV": 3.82, "resistivity_times_mean_free_path_along_best_axis_1e-16_ohm_m2": 11.6, "resistivity_times_mean_free_path_along_worst_axis_1e-16_ohm_m2": 32.7}, "structure": {"cell": {"a": 3.078, "c": 9.129}, "sites": [["V", "1a", 0, 0, 0], ["V", "2g", 0, 0, 0.3229], ["Mo", "2h", 0.5, 0.5, 0.1683], ["Pd", "1d", 0.5, 0.5, 0.5]], "relaxed_in": "r²SCAN", "starting_structure": "a calculated one from the Alexandria database"}, "ground_state": {"method": "r²SCAN", "program": "dft", "energy_above_hull_meV_per_atom": 50, "magnetic_order": "antiferromagnetic"}, "notes_on_the_results": {"notes": ["The plasma frequency is 3.82 eV in the ab plane and 2.42 along c, with a root mean square of 3.41. On their own k-mesh, these sums have 0.70 states per eV and atom at the Fermi level.", "The resistivity times λ is 11.6 × 10⁻¹⁶ Ω m² in the ab plane and 32.7 along c, with a harmonic mean of 14.8."]}, "run_times": {"this_property": ["r²SCAN single point with band energies, 13 runs (12 atoms, 512 k-points, spin-polarised): from 22 s (bands at 63 k-points) to 70 s (bands at 320 k-points) on 16 vCPUs (AMD EPYC), summing to 8.4 min.", "BoltzTraP2, band interpolation and Boltzmann transport, 5 runs (12 atoms): from 7 s (26 bands, 63 irreducible k-points) to 45 s (28 bands, 1,936 irreducible k-points) on 4 vCPUs (AMD EPYC), summing to 79 s.", "Together these used 2.3 vCPU-hours."]}}